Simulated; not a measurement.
{"formula": "Hf2ZrCu9", "space_group": "R-3m", "property": "Bader charges", "method": {"name": "r²SCAN, with Bader's analysis of the density", "program": "our DFT code", "known_error": "In our tests on over 100 crystals, our DFT code's and VASP's mean charges of an element differed by 0.01 e in the median, and by about 0.3 e at most, in perchlorates, where our DFT code's match a calculation with all the electrons."}, "notes": ["Sites are numbered by element in the order of the structure's list, and are given only where an element's atoms differ by 0.05 e or more.", "A Bader charge is not an oxidation state: in a salt it's usually smaller, and in an alloy it also counts how the atoms share the space.", "Our own script averages the atoms' charges, and gives any maximum of the density on a bond between two like atoms of a non-metal or metalloid to those atoms.", "Electrons between the atoms, as in an electride, count as an atom's unless the density has a maximum there.", "The values leave out spin–orbit coupling.", "The remaining notes are on the crystal's structure and ground state.", "r²SCAN can give a metal moments that are too large, or that the real one lacks, and can choose the wrong order."], "caution": "The crystal's structure or ground state is in some doubt; see the notes after the results.", "structure": {"cell": {"a": 4.917, "c": 24.149}, "sites": [["Hf", "6c", 0, 0, 0.1382], ["Zr", "3a", 0, 0, 0], ["Cu", "3b", 0, 0, 0.5], ["Cu", "6c", 0, 0, 0.3331], ["Cu", "18h", 0.1653, 0.8347, 0.2495]], "relaxed_in": "r²SCAN", "starting_structure": "a calculated one from the Alexandria database"}, "values": {"mean_charges_e": {"Hf": 1.42, "Zr": 1.57, "Cu": -0.49}, "charges_of_unlike_sites_e": {"Cu1": -0.68, "Cu2": -0.39, "Cu3": -0.49}, "mean_basin_volumes_Å3": {"Hf": 14.9, "Zr": 15.2, "Cu": 13.7}}, "ground_state": {"method": "r²SCAN", "program": "our DFT code", "energy_above_hull_meV_per_atom": 75, "magnetic_order": "ferromagnetic", "kind_of_order_is_decided_in_this_method": false}, "notes_on_the_results": {"notes": ["The remaining notes are on the crystal's structure and ground state.", "The magnetic order is undecided, since the lowest states are too close to rank with confidence."]}, "run_times": {"this_property": ["Our DFT code, r²SCAN single point with Bader charges (12 atoms, 512 k-points, spin-polarised): 64 s on 16 vCPUs (Intel Xeon)."]}}